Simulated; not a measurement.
{"series": "A metal's adatom takes a ligand from the terrace and desorbs (the element that it takes: Cl; the atoms of that element that it already has: 0; its other ligands, which are O atoms: 0; the atoms of that element on the cell's terrace: 1)", "what_changes": "the metal and its face", "about": "These values are gathered from the members' own records, and the series may have further members that aren't given here. A pair of members is compared in the methods that have both. The methods disagree on it if two put it in opposite orders, each by more than any stated margin, and it's otherwise too close to tell if one is within that margin. Signs are counted likewise. A percentage is null where the mean size is within the margin. Agreement between methods doesn't show that they're right.", "quantities": [{"quantity": "the barrier to the ligand's uptake, from the lowest earlier minimum, in eV", "methods_and_checks": [{"for": ["Ag on Ag(111)", "Al on Al(111)", "Al on NiAl(110)", "Al on RuAl(110)", "Au on Au(111)", "Cu on Cu(100)", "Cu on Cu(111)", "Ir on Ir(111)", "Mo on Mo(110)", "Nb on Nb(110)", "Ni on NiAl(110)", "Pt on Pt(111)", "Re on Re(0001)", "Ru on Ru(0001)", "Ru on RuAl(110)", "Ta on Ta(110)", "W on W(110)"], "about": "Plane-wave PAW DFT on slabs in the DFT code, with no zero-point terms. A learned potential proposed the structures, r²SCAN+rVV10 converged them, and any other method is a single point on those. This sort of step hasn't been checked against measurements. In a related check of 14 measured bonds of H, O, Cl and I atoms to metals, r²SCAN+rVV10 overbound by a mean 12% (28% in the four with a halogen), where RPBE erred by 5%. RPBE has no dispersion term, so can put a state that dispersion binds, as it does a large adsorbed molecule, far too high. The methods' agreement is therefore also counted without it. Each member's path starts from just one arrangement. So a difference of several tenths of an eV, or as much as a barrier itself, may only reflect the side from which the ligand comes, or a missed path."}, {"for": ["Co on Co(0001)", "Ni on Ni(111)", "Pd on Pd(111)", "Rh on Rh(111)", "Ru on Ru(10-10)", "Ti on Ti(0001)"], "about": "Plane-wave PAW DFT on slabs in the DFT code, with no zero-point terms. A learned potential proposed the structures, r²SCAN+rVV10 converged them, and any other method is a single point on those. This sort of step hasn't been checked against measurements. In a related check of 14 measured bonds of H, O, Cl and I atoms to metals, r²SCAN+rVV10 overbound by a mean 12% (28% in the four with a halogen), where RPBE erred by 5%. The methods' agreement is therefore also counted without them. Each member's path starts from just one arrangement. So a difference of several tenths of an eV, or as much as a barrier itself, may only reflect the side from which the ligand comes, or a missed path."}], "members": [{"member": "Ag on Ag(111)", "note": "The barrier's saddle is that of the approach across the terrace, with the new bond's atoms still 3.5 Å apart.", "r²SCAN+rVV10": 0.08, "rev-vdW-DF2": 0.08, "RPBE": 0.05}, {"member": "Al on Al(111)", "note": "Its own record lists a doubt. Its saddle is very loose, or another motion's. The barrier's saddle is that of the approach across the terrace, with the new bond's atoms still 3.7 Å apart. Its path ends 0.46 eV above the lowest adsorbed product found.", "r²SCAN+rVV10": 0.06, "rev-vdW-DF2": 0.03, "RPBE": 0.04}, {"member": "Al on NiAl(110)", "note": "The barrier counts from before a move of 2.9 Å to the path's start, whose own saddle wasn't located. ", "r²SCAN+rVV10": 0.12, "rev-vdW-DF2": 0.02, "RPBE": -0.02}, {"member": "Al on RuAl(110)", "note": "Its own record lists a doubt.", "r²SCAN+rVV10": 0.47, "rev-vdW-DF2": 0.42, "RPBE": 0.28}, {"member": "Au on Au(111)", "note": "Its own record lists a doubt. Its saddle is very loose, or another motion's. The barrier's saddle is that of the approach across the terrace, with the new bond's atoms still 5.9 Å apart. The new bond forms over another saddle than the barrier's, which r²SCAN+rVV10 puts at +0.04 eV from the surface before the step.", "r²SCAN+rVV10": 0.09, "rev-vdW-DF2": 0.05, "RPBE": 0.01}, {"member": "Co on Co(0001)", "note": "Its own record lists a doubt.", "r²SCAN+rVV10": 0.23, "rev-vdW-DF2": 0.27, "RPBE": 0.23}, {"member": "Cu on Cu(100)", "note": "The barrier counts from before a move of 2.6 Å to the path's start, whose own saddle wasn't located.", "r²SCAN+rVV10": 0.23, "RPBE": 0.19}, {"member": "Cu on Cu(111)", "note": "The barrier counts from before a move of 1.5 Å to the path's start, whose own saddle wasn't located. ", "r²SCAN+rVV10": 0.14, "rev-vdW-DF2": 0.11, "RPBE": 0.08}, {"member": "Ir on Ir(111)", "note": "Its own record lists a doubt. The barrier's saddle is that of the approach across the terrace, with the new bond's atoms still 3.4 Å apart. Its path ends 0.66 eV above the lowest adsorbed product found.", "rev-vdW-DF2": 0.1, "RPBE": 0.04}, {"member": "Mo on Mo(110)", "note": "Its own record lists a doubt.", "r²SCAN+rVV10": 0.43, "rev-vdW-DF2": 0.42, "RPBE": 0.36}, {"member": "Nb on Nb(110)", "note": "Its own record lists a doubt. Its saddle is very loose, or another motion's. One of its adsorbed product's ligands still sits in a hollow of the terrace. The barrier's saddle is that of the approach across the terrace, with the new bond's atoms still 4.7 Å apart. The new bond forms over another saddle than the barrier's, which r²SCAN+rVV10 puts at +0.32 eV from the surface before the step.", "r²SCAN+rVV10": 0.37, "rev-vdW-DF2": 0.34, "RPBE": 0.32}, {"member": "Ni on Ni(111)", "note": "Its own record lists a doubt. The barrier counts from before a move of 2.8 Å to the path's start, whose own saddle wasn't located. ", "r²SCAN+rVV10": 0.17, "rev-vdW-DF2": 0.2}, {"member": "Ni on NiAl(110)", "note": "Its own record lists a doubt.", "r²SCAN+rVV10": 0.06, "rev-vdW-DF2": 0.01, "RPBE": -0.05}, {"member": "Pd on Pd(111)", "note": "Its own record lists a doubt. The barrier's saddle is that of the approach across the terrace, with the new bond's atoms still 3.3 Å apart. The barrier counts from before a move of 1.5 Å to the path's start, whose own saddle wasn't located. ", "r²SCAN+rVV10": 0.18, "rev-vdW-DF2": 0.15}, {"member": "Pt on Pt(111)", "note": "Its own record lists a doubt. The barrier's saddle is that of the approach across the terrace, with the new bond's atoms still 4.0 Å apart.", "r²SCAN+rVV10": 0.22, "rev-vdW-DF2": 0.13, "RPBE": -0.01}, {"member": "Re on Re(0001)", "note": "Its own record lists a doubt.", "r²SCAN+rVV10": 0.65, "rev-vdW-DF2": 0.61, "RPBE": 0.57}, {"member": "Rh on Rh(111)", "note": "Its own record lists a doubt.", "r²SCAN+rVV10": 0.23, "RPBE": 0.2}, {"member": "Ru on Ru(0001)", "note": "Its own record lists a doubt. Its path ends 0.31 eV above the lowest adsorbed product found.", "r²SCAN+rVV10": 0.47, "rev-vdW-DF2": 0.47, "RPBE": 0.41}, {"member": "Ru on Ru(10-10)", "note": "Its own record lists a doubt. The barrier's saddle is that of the approach across the terrace, with the new bond's atoms still 3.5 Å apart.", "r²SCAN+rVV10": 0.44, "rev-vdW-DF2": 0.43, "RPBE": 0.37}, {"member": "Ru on RuAl(110)", "note": "Its own record lists a doubt. The barrier counts from before a move of 4.1 Å to the path's start, whose own saddle wasn't located. ", "r²SCAN+rVV10": 0.37, "rev-vdW-DF2": 0.42, "RPBE": 0.37}, {"member": "Ta on Ta(110)", "note": "Its own record lists a doubt. One of its adsorbed product's ligands still sits in a hollow of the terrace.", "r²SCAN+rVV10": 0.5, "RPBE": 0.49}, {"member": "Ti on Ti(0001)", "note": "Its own record lists a doubt. One of its adsorbed product's ligands still sits in a hollow of the terrace. The barrier's saddle is that of the approach across the terrace, with the new bond's atoms still 4.0 Å apart.", "r²SCAN+rVV10": 0.22, "RPBE": 0.18}, {"member": "W on W(110)", "note": "Its own record lists a doubt. The barrier counts from before a move of 1.3 Å to the path's start, whose own saddle wasn't located. Its path ends 0.31 eV above the lowest adsorbed product found. ", "r²SCAN+rVV10": 0.61, "rev-vdW-DF2": 0.55, "RPBE": 0.48}]}, {"quantity": "the reaction energy of the ligand's uptake, to the lowest adsorbed product found, in eV", "methods_and_checks": [{"for": ["Ag on Ag(111)", "Al on Al(111)", "Al on NiAl(110)", "Al on RuAl(110)", "Au on Au(111)", "Cu on Cu(100)", "Cu on Cu(111)", "Ir on Ir(111)", "Mo on Mo(110)", "Nb on Nb(110)", "Ni on NiAl(110)", "Pt on Pt(111)", "Re on Re(0001)", "Ru on Ru(0001)", "Ru on RuAl(110)", "Ta on Ta(110)", "W on W(110)"], "about": "Plane-wave PAW DFT on slabs in the DFT code, with no zero-point terms. A learned potential proposed the structures, r²SCAN+rVV10 converged them, and any other method is a single point on those. This sort of step hasn't been checked against measurements. In a related check of 14 measured bonds of H, O, Cl and I atoms to metals, r²SCAN+rVV10 overbound by a mean 12% (28% in the four with a halogen), where RPBE erred by 5%. RPBE has no dispersion term, so can put a state that dispersion binds, as it does a large adsorbed molecule, far too high. The methods' agreement is therefore also counted without it."}, {"for": ["Co on Co(0001)", "Ni on Ni(111)", "Pd on Pd(111)", "Rh on Rh(111)", "Ru on Ru(10-10)", "Ti on Ti(0001)"], "about": "Plane-wave PAW DFT on slabs in the DFT code, with no zero-point terms. A learned potential proposed the structures, r²SCAN+rVV10 converged them, and any other method is a single point on those. This sort of step hasn't been checked against measurements. In a related check of 14 measured bonds of H, O, Cl and I atoms to metals, r²SCAN+rVV10 overbound by a mean 12% (28% in the four with a halogen), where RPBE erred by 5%. The methods' agreement is therefore also counted without them."}], "members": [{"member": "Ag on Ag(111)", "r²SCAN+rVV10": 0.02, "rev-vdW-DF2": 0.04, "RPBE": 0.03}, {"member": "Al on Al(111)", "note": "Its own record lists a doubt.", "r²SCAN+rVV10": -0.53, "rev-vdW-DF2": -0.34, "RPBE": -0.58}, {"member": "Al on NiAl(110)", "r²SCAN+rVV10": -1.23, "rev-vdW-DF2": -1.14, "RPBE": -1.52}, {"member": "Al on RuAl(110)", "note": "Its own record lists a doubt.", "r²SCAN+rVV10": -0.28, "rev-vdW-DF2": -0.23, "RPBE": -0.67}, {"member": "Au on Au(111)", "note": "Its own record lists a doubt.", "RPBE": -0.3}, {"member": "Co on Co(0001)", "note": "Its own record lists a doubt.", "r²SCAN+rVV10": 0.06, "RPBE": -0.24}, {"member": "Cu on Cu(100)", "r²SCAN+rVV10": 0.15, "rev-vdW-DF2": 0.11, "RPBE": -0.01}, {"member": "Cu on Cu(111)", "r²SCAN+rVV10": -0.06, "rev-vdW-DF2": -0.08, "RPBE": -0.18}, {"member": "Ir on Ir(111)", "note": "Its own record lists a doubt.", "r²SCAN+rVV10": -1.03, "rev-vdW-DF2": -1.07, "RPBE": -1.43}, {"member": "Mo on Mo(110)", "note": "Its own record lists a doubt.", "r²SCAN+rVV10": 0.35, "rev-vdW-DF2": 0.33}, {"member": "Nb on Nb(110)", "note": "Its own record lists a doubt. One of its adsorbed product's ligands still sits in a hollow of the terrace.", "r²SCAN+rVV10": 0.25, "rev-vdW-DF2": 0.2, "RPBE": 0.23}, {"member": "Ni on Ni(111)", "note": "Its own record lists a doubt.", "r²SCAN+rVV10": 0.0, "rev-vdW-DF2": -0.06, "RPBE": -0.18}, {"member": "Ni on NiAl(110)", "note": "Its own record lists a doubt.", "r²SCAN+rVV10": -0.44, "rev-vdW-DF2": -0.45, "RPBE": -0.58}, {"member": "Pd on Pd(111)", "note": "Its own record lists a doubt.", "r²SCAN+rVV10": 0.02, "rev-vdW-DF2": -0.05, "RPBE": -0.14}, {"member": "Pt on Pt(111)", "note": "Its own record lists a doubt.", "r²SCAN+rVV10": -0.5, "rev-vdW-DF2": -0.68, "RPBE": -1.12}, {"member": "Re on Re(0001)", "note": "Its own record lists a doubt.", "rev-vdW-DF2": -0.24, "RPBE": -0.64}, {"member": "Rh on Rh(111)", "note": "Its own record lists a doubt.", "r²SCAN+rVV10": 0.05, "rev-vdW-DF2": -0.02, "RPBE": -0.13}, {"member": "Ru on Ru(0001)", "note": "Its own record lists a doubt.", "r²SCAN+rVV10": 0.06, "rev-vdW-DF2": 0.02, "RPBE": -0.34}, {"member": "Ru on Ru(10-10)", "note": "Its own record lists a doubt.", "r²SCAN+rVV10": -0.08, "rev-vdW-DF2": -0.01, "RPBE": 0.04}, {"member": "Ru on RuAl(110)", "note": "Its own record lists a doubt.", "r²SCAN+rVV10": -0.12, "rev-vdW-DF2": -0.17, "RPBE": -0.44}, {"member": "Ta on Ta(110)", "note": "Its own record lists a doubt. One of its adsorbed product's ligands still sits in a hollow of the terrace.", "r²SCAN+rVV10": 0.48, "rev-vdW-DF2": 0.42}, {"member": "Ti on Ti(0001)", "note": "Its own record lists a doubt. One of its adsorbed product's ligands still sits in a hollow of the terrace.", "r²SCAN+rVV10": 0.04, "rev-vdW-DF2": 0.08, "RPBE": 0.08}, {"member": "W on W(110)", "note": "Its own record lists a doubt.", "r²SCAN+rVV10": 0.05, "rev-vdW-DF2": 0.08, "RPBE": -0.3}]}, {"quantity": "the desorption energy of the lowest adsorbed product found, in eV", "methods_and_checks": [{"for": ["Ag on Ag(111)", "Al on Al(111)", "Al on NiAl(110)", "Al on RuAl(110)", "Au on Au(111)", "Cu on Cu(100)", "Cu on Cu(111)", "Ir on Ir(111)", "Mo on Mo(110)", "Nb on Nb(110)", "Ni on NiAl(110)", "Pt on Pt(111)", "Re on Re(0001)", "Ru on Ru(0001)", "Ru on RuAl(110)", "Ta on Ta(110)", "W on W(110)"], "about": "Plane-wave PAW DFT on slabs in the DFT code, with no zero-point terms. A learned potential proposed the structures, r²SCAN+rVV10 converged them, and any other method is a single point on those. This sort of step hasn't been checked against measurements. In a related check of 14 measured bonds of H, O, Cl and I atoms to metals, r²SCAN+rVV10 overbound by a mean 12% (28% in the four with a halogen), where RPBE erred by 5%. RPBE has no dispersion term, so can put a state that dispersion binds, as it does a large adsorbed molecule, far too high. The methods' agreement is therefore also counted without it."}, {"for": ["Co on Co(0001)", "Ni on Ni(111)", "Pd on Pd(111)", "Rh on Rh(111)", "Ru on Ru(10-10)", "Ti on Ti(0001)"], "about": "Plane-wave PAW DFT on slabs in the DFT code, with no zero-point terms. A learned potential proposed the structures, r²SCAN+rVV10 converged them, and any other method is a single point on those. This sort of step hasn't been checked against measurements. In a related check of 14 measured bonds of H, O, Cl and I atoms to metals, r²SCAN+rVV10 overbound by a mean 12% (28% in the four with a halogen), where RPBE erred by 5%. The methods' agreement is therefore also counted without them."}], "members": [{"member": "Ag on Ag(111)", "r²SCAN+rVV10": 2.44, "rev-vdW-DF2": 1.99, "RPBE": 1.06}, {"member": "Al on Al(111)", "note": "Its own record lists a doubt.", "r²SCAN+rVV10": 1.74, "rev-vdW-DF2": 1.38, "RPBE": 1.14}, {"member": "Al on NiAl(110)", "r²SCAN+rVV10": 2.86, "rev-vdW-DF2": 2.31, "RPBE": 1.97}, {"member": "Al on RuAl(110)", "note": "Its own record lists a doubt.", "r²SCAN+rVV10": 3.49, "rev-vdW-DF2": 2.99, "RPBE": 2.6}, {"member": "Au on Au(111)", "note": "Its own record lists a doubt.", "r²SCAN+rVV10": 2.76, "rev-vdW-DF2": 2.25}, {"member": "Co on Co(0001)", "note": "Its own record lists a doubt.", "r²SCAN+rVV10": 3.87, "rev-vdW-DF2": 3.74, "RPBE": 3.05}, {"member": "Cu on Cu(100)", "r²SCAN+rVV10": 3.25, "rev-vdW-DF2": 2.69, "RPBE": 1.92}, {"member": "Cu on Cu(111)", "r²SCAN+rVV10": 2.91, "rev-vdW-DF2": 2.41, "RPBE": 1.62}, {"member": "Ir on Ir(111)", "note": "Its own record lists a doubt.", "r²SCAN+rVV10": 5.92, "rev-vdW-DF2": 5.91, "RPBE": 4.88}, {"member": "Mo on Mo(110)", "note": "Its own record lists a doubt.", "r²SCAN+rVV10": 5.2, "rev-vdW-DF2": 5.78, "RPBE": 4.53}, {"member": "Nb on Nb(110)", "note": "Its own record lists a doubt. One of its adsorbed product's ligands still sits in a hollow of the terrace.", "r²SCAN+rVV10": 5.61, "rev-vdW-DF2": 5.83, "RPBE": 4.59}, {"member": "Ni on Ni(111)", "note": "Its own record lists a doubt.", "r²SCAN+rVV10": 3.63, "rev-vdW-DF2": 3.41, "RPBE": 2.51}, {"member": "Ni on NiAl(110)", "note": "Its own record lists a doubt.", "r²SCAN+rVV10": 3.57, "rev-vdW-DF2": 3.64, "RPBE": 2.75}, {"member": "Pd on Pd(111)", "note": "Its own record lists a doubt.", "r²SCAN+rVV10": 3.43, "rev-vdW-DF2": 3.19, "RPBE": 2.05}, {"member": "Pt on Pt(111)", "note": "Its own record lists a doubt.", "r²SCAN+rVV10": 4.67, "rev-vdW-DF2": 4.37, "RPBE": 3.48}, {"member": "Re on Re(0001)", "note": "Its own record lists a doubt.", "r²SCAN+rVV10": 6.84, "rev-vdW-DF2": 7.29, "RPBE": 6.14}, {"member": "Rh on Rh(111)", "note": "Its own record lists a doubt.", "r²SCAN+rVV10": 4.2, "rev-vdW-DF2": 4.36, "RPBE": 3.1}, {"member": "Ru on Ru(0001)", "note": "Its own record lists a doubt.", "r²SCAN+rVV10": 5.56, "rev-vdW-DF2": 5.88, "RPBE": 4.76}, {"member": "Ru on Ru(10-10)", "note": "Its own record lists a doubt.", "r²SCAN+rVV10": 6.3, "rev-vdW-DF2": 6.65, "RPBE": 5.27}, {"member": "Ru on RuAl(110)", "note": "Its own record lists a doubt.", "r²SCAN+rVV10": 5.4, "rev-vdW-DF2": 5.74, "RPBE": 4.65}, {"member": "Ta on Ta(110)", "note": "Its own record lists a doubt. One of its adsorbed product's ligands still sits in a hollow of the terrace.", "r²SCAN+rVV10": 6.7, "rev-vdW-DF2": 6.61, "RPBE": 5.48}, {"member": "Ti on Ti(0001)", "note": "Its own record lists a doubt. One of its adsorbed product's ligands still sits in a hollow of the terrace.", "r²SCAN+rVV10": 4.5, "rev-vdW-DF2": 4.86, "RPBE": 3.9}, {"member": "W on W(110)", "note": "Its own record lists a doubt.", "r²SCAN+rVV10": 7.13, "rev-vdW-DF2": 7.35, "RPBE": 6.35}]}, {"quantity": "the reaction energy, to the product in the gas, in eV", "methods_and_checks": [{"for": ["Ag on Ag(111)", "Al on Al(111)", "Al on NiAl(110)", "Al on RuAl(110)", "Au on Au(111)", "Cu on Cu(100)", "Cu on Cu(111)", "Ir on Ir(111)", "Mo on Mo(110)", "Nb on Nb(110)", "Ni on NiAl(110)", "Pt on Pt(111)", "Re on Re(0001)", "Ru on Ru(0001)", "Ru on RuAl(110)", "Ta on Ta(110)", "W on W(110)"], "about": "Plane-wave PAW DFT on slabs in the DFT code, with no zero-point terms. A learned potential proposed the structures, r²SCAN+rVV10 converged them, and any other method is a single point on those. This sort of step hasn't been checked against measurements. In a related check of 14 measured bonds of H, O, Cl and I atoms to metals, r²SCAN+rVV10 overbound by a mean 12% (28% in the four with a halogen), where RPBE erred by 5%. RPBE has no dispersion term, so can put a state that dispersion binds, as it does a large adsorbed molecule, far too high. The methods' agreement is therefore also counted without it."}, {"for": ["Co on Co(0001)", "Ni on Ni(111)", "Pd on Pd(111)", "Rh on Rh(111)", "Ru on Ru(10-10)", "Ti on Ti(0001)"], "about": "Plane-wave PAW DFT on slabs in the DFT code, with no zero-point terms. A learned potential proposed the structures, r²SCAN+rVV10 converged them, and any other method is a single point on those. This sort of step hasn't been checked against measurements. In a related check of 14 measured bonds of H, O, Cl and I atoms to metals, r²SCAN+rVV10 overbound by a mean 12% (28% in the four with a halogen), where RPBE erred by 5%. The methods' agreement is therefore also counted without them."}], "members": [{"member": "Ag on Ag(111)", "r²SCAN+rVV10": 2.46, "rev-vdW-DF2": 2.03, "RPBE": 1.08}, {"member": "Al on Al(111)", "note": "Its own record lists a doubt.", "r²SCAN+rVV10": 1.21, "rev-vdW-DF2": 1.04, "RPBE": 0.56}, {"member": "Al on NiAl(110)", "r²SCAN+rVV10": 1.64, "RPBE": 0.45}, {"member": "Al on RuAl(110)", "note": "Its own record lists a doubt.", "r²SCAN+rVV10": 3.21, "rev-vdW-DF2": 2.76, "RPBE": 1.93}, {"member": "Au on Au(111)", "note": "Its own record lists a doubt.", "r²SCAN+rVV10": 2.55, "rev-vdW-DF2": 2.04, "RPBE": 0.87}, {"member": "Co on Co(0001)", "note": "Its own record lists a doubt.", "r²SCAN+rVV10": 3.92, "rev-vdW-DF2": 3.91, "RPBE": 2.81}, {"member": "Cu on Cu(100)", "r²SCAN+rVV10": 3.4, "rev-vdW-DF2": 2.81, "RPBE": 1.91}, {"member": "Cu on Cu(111)", "r²SCAN+rVV10": 2.85, "rev-vdW-DF2": 2.32, "RPBE": 1.44}, {"member": "Ir on Ir(111)", "note": "Its own record lists a doubt.", "r²SCAN+rVV10": 4.88, "rev-vdW-DF2": 4.84, "RPBE": 3.45}, {"member": "Mo on Mo(110)", "note": "Its own record lists a doubt.", "r²SCAN+rVV10": 5.54, "rev-vdW-DF2": 6.1, "RPBE": 4.73}, {"member": "Nb on Nb(110)", "note": "Its own record lists a doubt. One of its adsorbed product's ligands still sits in a hollow of the terrace.", "r²SCAN+rVV10": 5.86, "rev-vdW-DF2": 6.03, "RPBE": 4.82}, {"member": "Ni on Ni(111)", "note": "Its own record lists a doubt.", "r²SCAN+rVV10": 3.62, "rev-vdW-DF2": 3.35, "RPBE": 2.33}, {"member": "Ni on NiAl(110)", "note": "Its own record lists a doubt.", "r²SCAN+rVV10": 3.13, "rev-vdW-DF2": 3.19, "RPBE": 2.18}, {"member": "Pd on Pd(111)", "note": "Its own record lists a doubt.", "r²SCAN+rVV10": 3.45, "rev-vdW-DF2": 3.14, "RPBE": 1.91}, {"member": "Pt on Pt(111)", "note": "Its own record lists a doubt.", "r²SCAN+rVV10": 4.17, "rev-vdW-DF2": 3.69, "RPBE": 2.36}, {"member": "Re on Re(0001)", "note": "Its own record lists a doubt.", "r²SCAN+rVV10": 6.63, "rev-vdW-DF2": 7.04, "RPBE": 5.5}, {"member": "Rh on Rh(111)", "note": "Its own record lists a doubt.", "r²SCAN+rVV10": 4.25, "rev-vdW-DF2": 4.34, "RPBE": 2.97}, {"member": "Ru on Ru(0001)", "note": "Its own record lists a doubt.", "r²SCAN+rVV10": 5.62, "rev-vdW-DF2": 5.91, "RPBE": 4.42}, {"member": "Ru on Ru(10-10)", "note": "Its own record lists a doubt.", "r²SCAN+rVV10": 6.22, "rev-vdW-DF2": 6.63, "RPBE": 5.31}, {"member": "Ru on RuAl(110)", "note": "Its own record lists a doubt.", "r²SCAN+rVV10": 5.29, "rev-vdW-DF2": 5.57, "RPBE": 4.21}, {"member": "Ta on Ta(110)", "note": "Its own record lists a doubt. One of its adsorbed product's ligands still sits in a hollow of the terrace.", "r²SCAN+rVV10": 7.18, "rev-vdW-DF2": 7.04, "RPBE": 5.95}, {"member": "Ti on Ti(0001)", "note": "Its own record lists a doubt. One of its adsorbed product's ligands still sits in a hollow of the terrace.", "r²SCAN+rVV10": 4.54, "rev-vdW-DF2": 4.94, "RPBE": 3.98}, {"member": "W on W(110)", "note": "Its own record lists a doubt.", "r²SCAN+rVV10": 7.18, "rev-vdW-DF2": 7.43, "RPBE": 6.06}]}]}